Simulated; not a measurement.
{"formula": "YBO3", "space_group": "C2/c", "property": "spin–orbit splittings at the band edges", "method": {"name": "r²SCAN with spin–orbit coupling", "program": "dft", "known_error": "In our tests on 11 semiconductors with no atom heavier than tellurium, r²SCAN's split-off energies were typically 5% under the measured ones (in Carrier and Wei, arXiv:cond-mat/0403409), while its gaps are usually too narrow, and its spin splittings have had only one test against measurement (Sakano et al., arXiv:1205.3005)."}, "notes": ["The bands, and so the gap, were made self-consistent with spin–orbit coupling, with no atom moved.", "The crystal has an inversion, which with time reversal keeps every level twofold, so no band's spins are split.", "Coordinates of k are in the reciprocal axes of the conventional cell.", "The remaining notes are on the crystal's structure and ground state.", "The gap in r²SCAN is typically 20 to 30% too narrow, by our tests."], "values": {"r²SCAN_gap_without_the_coupling_eV": 5.98, "r²SCAN_gap_with_the_coupling_eV": 5.98, "valence_top_at": "near k = (0.44, 0.02, 0.15)", "conduction_bottom_at": "zone-boundary point k = (1, 0, 0)", "valence_spin_splitting_meV": 0, "valence_spin_splitting_coefficient_α_eV_Å": 0, "conduction_spin_splitting_meV": 0, "conduction_spin_splitting_coefficient_α_eV_Å": 0}, "structure": {"cell": {"a": 11.325, "b": 6.55, "c": 9.562, "beta": 112.83}, "sites": [["Y", "4c", 0.25, 0.25, 0], ["Y", "8f", 0.0856, 0.2438, 0.4993], ["B", "4e", 0, 0.8235, 0.25], ["B", "8f", 0.1197, 0.4626, 0.2468], ["O", "4e", 0, 0.3662, 0.25], ["O", "8f", 0.0482, 0.0667, 0.8915], ["O", "8f", 0.1078, 0.309, 0.748], ["O", "8f", 0.1256, 0.4083, 0.1029], ["O", "8f", 0.2222, 0.4075, 0.388]], "relaxed_in": "r²SCAN", "starting_structure": "a calculated one from the Open Quantum Materials Database"}, "ground_state": {"method": "r²SCAN", "program": "dft", "energy_above_hull_meV_per_atom": 0, "magnetic_order": "none"}, "notes_on_the_results": {"notes": ["Without the coupling, neither edge is a threefold level that lies clear of the other bands, so no split-off energy is given."]}, "run_times": {"this_property": ["r²SCAN+SOC single point with band energies (30 atoms, 30 k-points, with a search for the band edges over many further k-points): 30 s on 16 vCPUs (AMD EPYC)."]}}